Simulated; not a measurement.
{"formula": "BaV2O6·H2O", "space_group": "P2_12_12_1", "property": "relaxed structure and ground state", "method": {"name": "r²SCAN", "program": "ABINIT 10.8.3", "in_general": "The crystal is relaxed with density functional theory in ABINIT, a plane-wave PAW code, using r²SCAN, a meta-GGA functional, with spin. DFT starts from a learned potential's guess (PET-MAD or PET-OMat) where that lies near the starting structure, and from the starting structure too where the guess goes far. A few collinear magnetic orders are tried wherever a moment survives, and the relaxation keeps the starting symmetry unless such an order lowers it. All this is at 0 K, for perfectly ordered crystals, without zero-point energy, spin–orbit coupling, a Hubbard U or long-range dispersion forces. ABINIT's PAW files are the JTH set, which was made with PBE.", "caveats": ["With this program's PAW files, the formation energies of some oxides, nitrides and fluorides lay 0.04 to 0.07 eV per atom from another program's in tests."]}, "values": {"volume_Å3_per_atom": 13.7, "density_g_per_cm3": 3.57, "formation_energy_eV_per_atom": -2.359, "band_gap_eV": 3.45, "least_direct_gap_eV": 3.5, "magnetic_order": "none"}, "structure": {"cell": {"a": 7.412, "b": 9.024, "c": 9.834}, "sites": [["Ba", "4a", 0.2363, 0.1047, 0.4733], ["V", "4a", 0.0299, 0.7709, 0.6767], ["V", "4a", 0.2207, 0.4978, 0.4916], ["O", "4a", 0.008, 0.2373, 0.6607], ["O", "4a", 0.0555, 0.596, 0.5911], ["O", "4a", 0.1008, 0.3826, 0.3952], ["O", "4a", 0.103, 0.8593, 0.3356], ["O", "4a", 0.1423, 0.6039, 0.0843], ["O", "4a", 0.1585, 0.373, 0.8894], ["O", "4a", 0.2131, 0.8742, 0.67], ["H", "4a", 0.0152, 0.8722, 0.262], ["H", "4a", 0.1505, 0.7598, 0.3258]], "relaxed_in": "r²SCAN", "starting_structure": "one from the Crystallography Open Database (Avtamonova et al., Izvestiya Akademii Nauk SSSR, Neorganicheskie Materialy, 1988), to which we added H by geometry", "before_relaxation": {"space_group": "P2_12_12_1", "cell": {"a": 7.412, "b": 9.011, "c": 9.741}, "sites": [["Ba", "4a", 0.2448, 0.0999, 0.4794], ["V", "4a", 0.0343, 0.7667, 0.6771], ["V", "4a", 0.2296, 0.4954, 0.4953], ["O", "4a", 0.0089, 0.2387, 0.6584], ["O", "4a", 0.054, 0.5894, 0.5916], ["O", "4a", 0.118, 0.3785, 0.396], ["O", "4a", 0.125, 0.861, 0.321], ["O", "4a", 0.1341, 0.6052, 0.0925], ["O", "4a", 0.144, 0.3736, 0.8959], ["O", "4a", 0.2213, 0.8639, 0.6709], ["H", "4a", 0.0615, 0.8351, 0.2348], ["H", "4a", 0.1735, 0.7696, 0.3637]]}}, "notes_on_the_results": {"notes": ["Relaxed BaV₂O₆·H₂O: space group P2_12_12_1, 48 atoms in the primitive cell, 13.70 Å³ per atom, 3.57 g/cm³", "Neighbours: Ba has 10 O at 2.77 to 3.05 Å. V1 and V2 have 4 O at 1.64 to 1.80 Å [VO₄ tetrahedron, angles 105 to 113°]. O1, O3, O5 and O7 have 1 V at 1.64 to 1.66 Å and 2 Ba at 2.77 to 3.01 Å. O2 has 2 V at 1.80 Å (139° apart) and 1 Ba at 3.05 Å. O4 has 2 H at 0.97 and 0.98 Å (106° apart) and 1 Ba at 2.78 Å. O6 has 2 V at 1.78 and 1.79 Å (159° apart). H1 and H2 have 1 O at 0.97 to 0.98 Å, and face 1 O at 1.77 to 1.96 Å (O–H···O 143 to 167°). The shortest V–V distance is 3.37 Å and Ba–V 3.55 Å.", "DFT ends in this structure both from the starting structure and from a learned potential's guess.", "Formation energy: −2.359 eV per atom, from bcc Ba (space group Im-3m), bcc V (space group Im-3m), O₂ molecules and H₂ molecules.", "Magnetism: no moments survive from a start with parallel spins.", "Band gap (r²SCAN): 3.45 eV, indirect, from Γ to the zone-boundary point k = (0.5, 0.5, 0). The least direct gap is 3.50 eV, at Γ. Here k is in the reciprocal axes of the conventional cell."]}, "run_times": {"this_calculation": ["The learned potential PET-OMat, first guess at the structure, which DFT may not use (48 atoms): 13 s on 4 vCPUs (Intel Xeon).", "ABINIT, r²SCAN single point, 3 runs (48 atoms): from 17 min (36 k-points) to 29 min (8 k-points, spin-polarised, light settings) on 16 vCPUs, summing to 74 min.", "The learned potential PET-OMat, finite-difference Hessian to precondition DFT's relaxation, 2 runs (48 atoms): 14 to 16 s each on 4 vCPUs (Intel Xeon).", "ABINIT, r²SCAN relaxation, 2 runs (48 atoms, 8 k-points): 4.4 h (10 steps) and 7.0 h (16 steps) on 16 vCPUs (AMD EPYC).", "ABINIT, r²SCAN single point with band energies (48 atoms, 3×3×3 k-mesh, bands at 63 k-points): 39 min on 16 vCPUs (Intel Xeon).", "Together these used 212 vCPU-hours."]}}